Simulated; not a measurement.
{"formula": "SrPd4Si2", "space_group": "P4_2/mnm", "property": "orbital make-up of the electronic states", "method": {"name": "r²SCAN, with Löwdin's projections of the states", "program": "our DFT code", "known_error": "In our tests on 61 crystals, our DFT code and VASP agreed within 0.05 eV on a centre and 1 point on a share nine times in ten, but another choice of orbitals often changes a share by 10 to 60% of itself, and typically moves a centre by 0.1 eV, or by 0.3 for an early metal's d and 0.7 for a metal's p."}, "notes": ["Our DFT code projects the states on free atoms' orbitals, made orthogonal by Löwdin's method, and our own script averages over energy, so counts and shares are approximate.", "A shell's centre is the mean energy of the middle 80% of its filled states, over all its element's atoms, and its marks are the means around their 10% and 90% points. Its count includes its share of the bonds, so a formally empty shell has one too.", "Energies are from the Fermi level, and states are counted down to −12 eV, or −17 for Si 3p. A shell may have gaps between its marks, so its centre is a mean and needn't be a level. Weight in a distant band can pull a mark far out, and the centre too.", "Densities of states are of both spins, and are converged to about 5%, except beside narrow peaks and in dips. Those at the Fermi level are averaged over about 0.1 eV, so beside a steep edge they take in its tail.", "The rest of the states lies in shells that aren't named, such as most elements' outer s, or in no orbital, as between the atoms. Most metals' empty p shells aren't projected on, so their neighbours' counts and shares take in part of that weight.", "The empty d shell of Sr is projected on for the shares, and not for the counts.", "The d shell of Sr is wide enough to take in part of the neighbours' states, so its weight at the Fermi level can be too high."], "structure": {"cell": {"a": 7.942, "c": 3.766}, "sites": [["Sr", "2a", 0, 0, 0], ["Pd", "8i", 0.1727, 0.5789, 0], ["Si", "4f", 0.2718, 0.2718, 0]], "relaxed_in": "r²SCAN", "starting_structure": "a calculated one from the Alexandria database"}, "values": {"filled_shells": {"Pd 4d": {"electrons_per_atom": 9.3, "centre_eV": -3.44, "lower_mark_eV": -5.2, "upper_mark_eV": -1.8}, "Si 3p": {"electrons_per_atom": 2.9, "centre_eV": -3.62, "lower_mark_eV": -5.7, "upper_mark_eV": -0.6}}, "states_at_the_fermi_level_per_eV_per_atom": 0.52, "mean_states_per_eV_per_atom_in_ranges_from_the_fermi_level": {"−1.5 to 0 eV": 0.43, "−0.3 to 0 eV": 0.39, "0 to 0.3 eV": 0.47, "0 to 1.5 eV": 0.43}, "shares_at_the_fermi_level_percent": {"Pd 4d": 37, "Si 3p": 36, "Sr 4d": 13, "the rest": 14}, "states_at_the_fermi_level_per_eV_per_atom_of_its_element": {"Sr 4d": 0.46, "Pd 4d": 0.34, "Si 3p": 0.65}}, "ground_state": {"method": "r²SCAN", "program": "our DFT code", "energy_above_hull_meV_per_atom": 45, "magnetic_order": "none"}, "notes_on_the_results": {"notes": ["Within 1.5 eV of the Fermi level the density of states, per eV and atom and averaged over about 0.1 eV, is highest (0.53) at −1.40 eV. Within 1.5 eV of the Fermi level it is lowest (0.33) at −0.25 eV."]}, "run_times": {"this_property": ["Our DFT code, r²SCAN single point with density of states, 2 runs (14 atoms, 250 k-points, 1,377-point k-mesh for the density of states): 26 to 34 s each on 16 vCPUs (AMD EPYC).", "Of these, the runs added for the analysis of the shells (methods run: r²SCAN) used 9.1 vCPU-minutes.", "Of these, the runs added for the analysis of the Fermi level (methods run: r²SCAN) used 6.9 vCPU-minutes.", "A calculation may also rest on runs that weren't added for it."]}}